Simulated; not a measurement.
{"formula": "BaRuIn2Ga", "space_group": "P4/mmm", "property": "optical response and colour of a metal", "method": {"name": "r²SCAN", "program": "dft", "known_error": "In our tests on 21 metals, its reflectance near 633 nm missed the measured one by 4 percentage points in the median, but by 19 to 28 in copper, TiN and AuAl₂, and in an earlier test by 38 in VN."}, "notes": ["The spectrum is that of independent particles, without local fields or spin–orbit coupling. The free electrons' damping isn't calculated, but taken as 0.1 eV. The transitions between bands are smeared by 0.1 eV, and their lifetimes, which would smooth peaks and dips, are left out.", "A reflectance is a flat surface's at normal incidence, and the colour is that of its mirror reflection in daylight. They and ε are means over polarisations. The film is free-standing and has that mean ε, and the sunlight is AM1.5G. The sphere is far smaller than the wavelength, and a value for a range is a mean over photon energy. The dip is the lowest clear local minimum from 390 to 750 nm, and its place is only rough.", "The lowest plasmon is taken as the first energy at which ε₁ rises through zero with an ε₂ under 2, or under 5 if that zero is sharp. The strongest peak of energy loss can lie far higher. Over 8 eV ε₁ often grazes zero, so the plasmon can be many eV wide, and another zero could have counted. Its energy hasn't been tested against measurement."], "structure": {"cell": {"a": 5.172, "c": 4.876}, "sites": [["Ba", "1a", 0, 0, 0], ["Ru", "1d", 0.5, 0.5, 0.5], ["In", "2e", 0, 0.5, 0.5], ["Ga", "1c", 0.5, 0.5, 0]], "relaxed_in": "r²SCAN", "starting_structure": "a calculated one from the Alexandria database"}, "values": {"unscreened_plasma_energy_of_free_electrons_eV": 2.83, "least_unscreened_plasma_energy_over_polarisations_eV": 2.62, "polarisation_of_plasmon_and_onset": "along c", "lowest_plasmon_eV": 11.58, "interband_onset_eV": 0.56, "reflectance_percent": {"450 nm": 47, "550 nm": 45, "633 nm": 48, "650 nm": 46}, "permittivity_at_633_nm": {"ε1": 14, "ε2": 19}, "dip_in_reflectance": {"wavelength_nm": 410, "reflectance_percent": 43}, "interband_ε2": {"0.5 eV": 0.73, "0.75 eV": 4.2, "1 eV": 9.4, "1.25 eV": 10, "1.5 eV": 12, "2 eV": 20, "3 eV": 14, "5 eV": 5.2}, "colour_CIELAB": {"L*": 74, "a*": 3, "b*": 0, "C*": 3}, "sunlight_absorbed_by_an_opaque_piece_percent": 57, "daylight_through_a_10_nm_film_percent": 25, "width_of_hyperbolic_range_eV": 0.0, "absorption_of_a_small_sphere_in_water_um2_per_um3": {"400 to 700 nm": 11, "700 to 1350 nm": 3.6}, "mean_interband_ε2_from_800_to_2500_nm": 7.7}, "ground_state": {"method": "r²SCAN", "program": "dft", "energy_above_hull_meV_per_atom": 105, "magnetic_order": "none"}, "notes_on_the_results": {"notes": ["The free electrons' plasma energy is 2.83 eV (2.6 across c and 3.2 along c). The plasmon is given for light polarised along c, where the crystal conducts best. That polarisation's ε₁ first rises through zero at 0.69 eV, but with an ε₂ of 5.5 that is too damped to count as a plasmon. The lowest zero that is sharp, or has little loss, is the plasmon at 11.58 eV.", "Up to 8 eV, the mean ε₂ of the transitions between bands has local peaks of 20 at 2.0 eV and 20 at 3.5 eV. For light polarised along c, the ε₂ of the transitions between bands first reaches 1 at 0.56 eV. A clear window, in which it stays under 1 just above the plasmon, is looked for only where the plasmon lies under 5 eV.", "Between 0.5 and 5 eV, a small sphere of it in water absorbs with its most prominent peak at 0.52 eV, where its cross-section for each volume is 7.0 μm² per μm³ and ε is −2.8 + 5.7i for the polarisation that absorbs most. By 5 eV that cross-section has risen further, to 100. The sphere's plasmon needs ε₁ near −3.5 and a small ε₂.", "From 0.55 eV to 0.69 eV, ε₁ is negative for one polarisation and positive for another, and that is the widest of several such stretches. But to count as hyperbolic it has to be larger in size than ε₂ in both, and no such range is 0.05 eV wide. Within that stretch it comes nearest at 0.62 eV, where ε is 5.5 + 5.1i across c and −5.6 + 5.8i along c."]}, "run_times": {"this_property": ["r²SCAN single point with independent-particle optics (5 atoms, 432 k-points, 80 bands, k·p interpolation between the k-points): 39 s on 4 vCPUs (Intel Xeon)."]}}